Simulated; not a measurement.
{"formula": "Pu2Te4O11Cl2", "space_group": "P-1", "property": "electric field gradients and quadrupole couplings", "method": {"name": "r²SCAN+U (U = 1 eV on Pu)", "program": "dft", "known_error": "In our tests on 74 crystals, none a known magnet or with a U, 83 quadrupole couplings lay typically 10% from the measured ones, but small ones can be far off, and in four salts with nearly degenerate d orbitals Fe's Mössbauer splittings were mostly 1.6 to 3 times too large."}, "notes": ["The gradients are for atoms at rest. Vzz is the tensor's principal value of largest size. A coupling is the size of eQVzz/h, for the isotope's tabulated quadrupole moment Q (Stone, IAEA, INDC(NDS)-0833, 2021). A site's number counts its element's sites in the structure's order.", "Spin–orbit coupling is left out, which can move the gradients at and beside Pu and Te. In our tests it moved some heavy elements' by next to nothing, and Bi's in Bi₂Se₃ by over half.", "The gradients are those of the magnetic state, whose order, uneven filling of the orbitals or slight distortion can give a site a gradient or an asymmetry that the structure's symmetry forbids. Where it makes a site's atoms differ, the largest is given. An NQR line leaves out the hyperfine field of that order, which would split it.", "The remaining notes are on the crystal's structure and ground state.", "r²SCAN+U can choose the wrong magnetic order, or give one to a crystal that really has none."], "caution": "Some of these results are doubtful; see the notes after them.", "structure": {"cell": {"a": 8.105, "b": 9.655, "c": 10.562, "alpha": 110.36, "beta": 108.3, "gamma": 97.16}, "sites": [["Pu", "2i", 0.122, 0.3769, 0.3807], ["Pu", "2i", 0.3781, 0.1145, 0.1189], ["Te", "2i", -0.0021, 0.2688, 0.9956], ["Te", "2i", 0.2027, 0.0361, 0.74], ["Te", "2i", 0.2552, 0.5056, 0.7901], ["Te", "2i", 0.4729, 0.7498, 0.444], ["Cl", "2i", 0.0953, 0.863, 0.371], ["Cl", "2i", 0.3542, 0.5926, 0.1041], ["O", "2i", 0.0574, 0.8438, 0.6771], ["O", "2i", 0.0759, 0.6095, 0.8364], ["O", "2i", 0.1092, 0.4975, 0.6049], ["O", "2i", 0.1664, 0.2555, 0.1643], ["O", "2i", 0.1808, 0.9039, 0.0615], ["O", "2i", 0.1584, 0.1344, 0.913], ["O", "2i", 0.3135, 0.5736, 0.4124], ["O", "2i", 0.3303, 0.333, 0.5587], ["O", "2i", 0.4026, 0.0106, 0.8814], ["O", "2i", 0.4316, 0.6754, 0.8367], ["O", "2i", 0.4569, 0.163, 0.3513]], "relaxed_in": "r²SCAN+U (U = 1 eV on Pu)", "starting_structure": "a measured one from the Crystallography Open Database"}, "values": {"sites": {"Pu1": {"Vzz_1e21_V_per_m2": null}, "Pu2": {"Vzz_1e21_V_per_m2": null}, "Te1": {"Vzz_1e21_V_per_m2": -53.6, "asymmetry": 0.53}, "Te2": {"Vzz_1e21_V_per_m2": -47.2, "asymmetry": 0.23}, "Te3": {"Vzz_1e21_V_per_m2": -50.5, "asymmetry": 0.45}, "Te4": {"Vzz_1e21_V_per_m2": -46.3, "asymmetry": 0.1}, "Cl1": {"Vzz_1e21_V_per_m2": 8.65, "asymmetry": 0.49, "Vzz_axis": "towards a neighbouring Te", "isotope": "35Cl", "quadrupole_coupling_size_MHz": 17.1, "highest_NQR_line_MHz": 8.87}, "Cl2": {"Vzz_1e21_V_per_m2": 6.57, "asymmetry": 0.49, "Vzz_axis": "towards a neighbouring Te", "isotope": "35Cl", "quadrupole_coupling_size_MHz": 13.0, "highest_NQR_line_MHz": 6.74}, "O1": {"Vzz_1e21_V_per_m2": 11.7, "asymmetry": 0.1, "isotope": "17O", "quadrupole_coupling_size_MHz": 7.26, "highest_NQR_line_MHz": 2.17}, "O2": {"Vzz_1e21_V_per_m2": 10.9, "asymmetry": 0.5, "isotope": "17O", "quadrupole_coupling_size_MHz": 6.76, "highest_NQR_line_MHz": 1.94}, "O3": {"Vzz_1e21_V_per_m2": 9.04, "asymmetry": 0.18, "isotope": "17O", "quadrupole_coupling_size_MHz": 5.6, "highest_NQR_line_MHz": 1.67}, "O4": {"Vzz_1e21_V_per_m2": 10.2, "asymmetry": 0.47, "isotope": "17O", "quadrupole_coupling_size_MHz": 6.33, "highest_NQR_line_MHz": 1.83}, "O5": {"Vzz_1e21_V_per_m2": 11.8, "asymmetry": 0.04, "isotope": "17O", "quadrupole_coupling_size_MHz": 7.28, "highest_NQR_line_MHz": 2.18}, "O6": {"Vzz_1e21_V_per_m2": 11.2, "asymmetry": 0.36, "isotope": "17O", "quadrupole_coupling_size_MHz": 6.94, "highest_NQR_line_MHz": 2.03}, "O7": {"Vzz_1e21_V_per_m2": 11.0, "asymmetry": 0.05, "isotope": "17O", "quadrupole_coupling_size_MHz": 6.83, "highest_NQR_line_MHz": 2.05}, "O8": {"Vzz_1e21_V_per_m2": 10.2, "asymmetry": 0.3, "isotope": "17O", "quadrupole_coupling_size_MHz": 6.32, "highest_NQR_line_MHz": 1.86}, "O9": {"Vzz_1e21_V_per_m2": 8.89, "asymmetry": 0.47, "isotope": "17O", "quadrupole_coupling_size_MHz": 5.5, "highest_NQR_line_MHz": 1.59}, "O10": {"Vzz_1e21_V_per_m2": 11.6, "asymmetry": 0.21, "isotope": "17O", "quadrupole_coupling_size_MHz": 7.16, "highest_NQR_line_MHz": 2.13}, "O11": {"Vzz_1e21_V_per_m2": 9.8, "asymmetry": 0.29, "isotope": "17O", "quadrupole_coupling_size_MHz": 6.06, "highest_NQR_line_MHz": 1.79}}}, "ground_state": {"method": "r²SCAN+U", "program": "dft", "energy_above_hull_meV_per_atom": 0, "magnetic_order": "ferrimagnetic", "kind_of_order_is_decided_in_this_method": false}, "notes_on_the_results": {"notes": ["In 10²¹ V/m², Vzz comes out as +35.3 (asymmetry 0.49) at Pu1 and −11.8 (asymmetry 0.47) at Pu2. That isn't given as a value, since the f shell may be partly filled, and this calculation can't be relied on for which of its orbitals are filled.", "By Löwdin's projections, Cl1's p orbital along the axis of Vzz holds 1.76 electrons, and the two across it 1.92 each on average; Cl2's p orbital along the axis of Vzz holds 1.79 electrons, and the two across it 1.92 each on average. These counts move charge from anions to cations, so they compare only between sites with like neighbours, and to about 0.03 electron. In our tests an imbalance of under 0.2 electron followed the gradient poorly.", "The remaining notes are on the crystal's structure and ground state.", "The ground state's moments on plutonium are the spins alone, without the orbital moments that spin–orbit coupling brings. The real moments on plutonium, and their order, may be quite different, or they may vanish.", "The magnetic order is undecided, since the lowest states are too close to rank with confidence. Its opposed Pu moments are equal, as in an antiferromagnet, and it counts as ferrimagnetic only because no symmetry relates their sites.", "The gap depends on the order: in r²SCAN+U and on the same k-points, another state, with a net moment of 8.0 μB per formula unit, has a gap that is 0.16 eV narrower.", "The electrons with a U may settle in several states, and this is the lowest that a search found in this cell."]}, "run_times": {"this_property": ["r²SCAN+U single point with electric field gradients (38 atoms, 96 k-points, spin-polarised): 7.0 min on 16 vCPUs (Intel Xeon).", "r²SCAN+U single point (38 atoms, 96 k-points, spin-polarised): 6.7 min on 16 vCPUs (Intel Xeon).", "Together these used 3.6 vCPU-hours."]}}